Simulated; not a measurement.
{"formula": "IrPdCuGa", "space_group": "F-43m", "property": "optical response and colour of a metal", "method": {"name": "r²SCAN", "program": "dft", "known_error": "In our tests on 21 metals, its reflectance near 633 nm missed the measured one by 4 percentage points in the median, but by 19 to 28 in copper, TiN and AuAl₂, and in an earlier test by 38 in VN."}, "notes": ["The spectrum is that of independent particles, without local fields or spin–orbit coupling. The free electrons' damping isn't calculated, but taken as 0.1 eV. The transitions between bands are smeared by 0.1 eV, and their lifetimes, which would smooth peaks and dips, are left out.", "A reflectance is a flat surface's at normal incidence, and the colour is that of its mirror reflection in daylight. They and ε are means over polarisations. The film is free-standing and has that mean ε, and the sunlight is AM1.5G. The sphere is far smaller than the wavelength, and a value for a range is a mean over photon energy.", "r²SCAN puts the filled d bands of Cu too high, so any transitions from them begin too low, in a true metal by some tenths of an eV.", "The lowest plasmon is taken as the first energy at which ε₁ rises through zero with an ε₂ under 2, or under 5 if that zero is sharp. The strongest peak of energy loss can lie far higher. Over 8 eV ε₁ often grazes zero, so the plasmon can be many eV wide, and another zero could have counted. Its energy hasn't been tested against measurement."], "structure": {"cell": {"a": 5.994}, "sites": [["Ir", "4a", 0, 0, 0], ["Pd", "4b", 0.5, 0.5, 0.5], ["Cu", "4c", 0.25, 0.25, 0.25], ["Ga", "4d", 0.75, 0.75, 0.75]], "relaxed_in": "r²SCAN", "starting_structure": "a calculated one from the Alexandria database"}, "values": {"unscreened_plasma_energy_of_free_electrons_eV": 5.43, "lowest_plasmon_eV": 18.61, "interband_onset_eV": null, "reflectance_percent": {"450 nm": 54, "550 nm": 52, "633 nm": 55, "650 nm": 55}, "permittivity_at_633_nm": {"ε1": -2.1, "ε2": 18}, "interband_ε2": {"0.5 eV": 21, "0.75 eV": 34, "1 eV": 29, "1.25 eV": 25, "1.5 eV": 26, "2 eV": 18, "3 eV": 11, "5 eV": 6.0}, "plasmonic_quality_−ε1/ε2_at_633_nm": 0.12, "colour_CIELAB": {"L*": 78, "a*": 1, "b*": -1, "C*": 1}, "sunlight_absorbed_by_an_opaque_piece_percent": 41, "daylight_through_a_10_nm_film_percent": 25, "absorption_of_a_small_sphere_in_water_um2_per_um3": {"400 to 700 nm": 17, "700 to 1350 nm": 5.4}, "mean_interband_ε2_from_800_to_2500_nm": 28}, "ground_state": {"method": "r²SCAN", "program": "dft", "energy_above_hull_meV_per_atom": 34, "magnetic_order": "none"}, "notes_on_the_results": {"notes": ["The mean ε₁ first rises through zero at 4.47 eV, but with an ε₂ of 6.7 that is too damped to count as a plasmon. The lowest zero that is sharp, or has little loss, is the plasmon at 18.61 eV.", "Up to 8 eV, the mean ε₂ of the transitions between bands has a local peak of 35 at 0.8 eV. It is already over 1 at 0.3 eV, the lowest energy that is looked at, so no onset is given. A clear window, in which it stays under 1 just above the plasmon, is looked for only where the plasmon lies under 5 eV.", "The absorption of a small sphere of it in water has no strong, clear peak between 0.5 and 5 eV, but rises to 60 μm² per μm³ by 5 eV. The sphere's plasmon needs ε₁ near −3.5 and a small ε₂."]}, "run_times": {"this_property": ["r²SCAN single point with independent-particle optics (4 atoms, 10×10×10 k-mesh, 63 bands, k·p interpolation between the k-points): 31 s on 4 vCPUs (AMD EPYC)."]}}